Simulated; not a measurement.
{"formula": "La2O2Se", "space_group": "P-3m1", "property": "phonon spectrum", "method": {"name": "harmonic phonons by finite displacements in r²SCAN", "program": "The DFT code for the forces and phonopy 4.13 for the interpolation, with our own scripts for the force constants and sums", "known_error": "In our tests of r²SCAN on insulators without moments, the highest optical frequency at Γ, without any longitudinal shift, was typically 1.3% from the measured one (91 crystals) and the entropy at 298 K 1.2% (62), with nine in ten within about 6 and 4%, but one soft polar mode was 30% too low."}, "notes": ["The force constants are from frozen waves at 13 distinct wavevectors, on a superlattice that is at least 16 Å across.", "The LO–TO splitting is from Born charges and ε∞ found by perturbation theory with r²SCAN.", "The optical frequencies at Γ are without the shift of the longitudinal modes.", "The sums over the modes are given whether or not the crystal survives to each temperature, and leave out anharmonicity and thermal expansion.", "An instability between the calculated wavevectors could be missed, as could a weak one to a uniform strain.", "The Debye temperature is that of a Debye spectrum with the same mean frequency, and can lie far from the usual one, which rests on the sound waves.", "The dispersion's lines are in the reciprocal axes of the conventional cell, and run from Γ up to the wave that doubles the primitive cell. A point with * is interpolated, which is least sure for the lowest branches, and can make a real mode imaginary. At ζ = 0 the longitudinal modes have their shift for that direction.", "The remaining notes are on the crystal's structure and ground state.", "The gap in r²SCAN is typically 20 to 30% too narrow, by our tests."], "structure": {"cell": {"a": 4.093, "c": 7.172}, "sites": [["La", "2d", "1/3", "2/3", 0.2885], ["O", "2d", "1/3", "2/3", 0.6236], ["Se", "1a", 0, 0, 0]], "relaxed_in": "r²SCAN", "starting_structure": "a measured one from the Crystallography Open Database"}, "values": {"has_imaginary_modes": false, "highest_frequency_cm-1": 525, "optical_frequencies_at_gamma_cm-1": [102, 102, 128, 128, 157, 196, 274, 274, 332, 332, 382, 391], "highest_longitudinal_frequency_at_gamma_cm-1": 524, "frequencies_at_zone_boundary_cm-1": {"A": [61, 61, 75, 75, 102, 131, 132, 132, 228, 278, 278, 328, 328, 381, 525], "L": [83, 94, 120, 124, 130, 138, 148, 174, 206, 234, 296, 301, 338, 431, 450], "M": [92, 104, 117, 118, 137, 140, 146, 177, 186, 234, 295, 303, 337, 419, 462]}, "dispersion_cm-1": {"(ζ, 0, 0)": {"ζ = 0": [0, 0, 0, 102, 102, 128, 143, 157, 196, 274, 332, 332, 382, 390, 436], "ζ = 1/8*": [31, 36, 58, 104, 115, 129, 144, 155, 192, 270, 318, 331, 370, 403, 441], "ζ = 1/4": [58, 69, 107, 108, 132, 134, 144, 153, 183, 255, 298, 335, 345, 419, 449], "ζ = 3/8*": [81, 96, 107, 131, 136, 137, 143, 168, 182, 238, 289, 321, 338, 422, 457], "ζ = 1/2": [92, 104, 117, 118, 137, 140, 146, 177, 186, 234, 295, 303, 337, 419, 462]}, "(ζ, ζ, 0)": {"ζ = 0": [0, 0, 0, 102, 102, 128, 143, 157, 196, 274, 332, 332, 382, 390, 436], "ζ = 1/6*": [69, 80, 114, 118, 127, 142, 143, 155, 180, 255, 293, 323, 348, 429, 443], "ζ = 1/4": [95, 110, 114, 132, 142, 143, 148, 169, 177, 231, 285, 303, 353, 438, 441], "ζ = 1/3*": [108, 108, 121, 139, 139, 144, 157, 174, 174, 220, 288, 288, 359, 440, 440], "ζ = 1/2": [92, 104, 117, 118, 137, 140, 146, 177, 186, 234, 295, 303, 337, 419, 462]}, "(0, 0, ζ)": {"ζ = 0": [0, 0, 0, 102, 102, 128, 128, 196, 203, 274, 274, 332, 332, 382, 524], "ζ = 1/8*": [18, 18, 30, 100, 100, 129, 129, 184, 212, 274, 274, 331, 331, 382, 524], "ζ = 1/4": [35, 35, 59, 92, 92, 130, 130, 165, 221, 276, 276, 330, 330, 382, 524], "ζ = 3/8*": [51, 51, 83, 83, 86, 131, 131, 145, 226, 277, 277, 329, 329, 381, 525], "ζ = 1/2": [61, 61, 75, 75, 102, 131, 132, 132, 228, 278, 278, 328, 328, 381, 525]}}, "density_of_states": {"bin_width_cm-1": 40, "percent_of_modes": [0, 5, 18, 25, 11, 4, 3, 11, 9, 1, 6, 6, 0, 0]}, "mean_frequency_cm-1": 215, "mean_frequency_by_element_cm-1": {"La": 135, "O": 336, "Se": 135}, "debye_temperature_of_the_mean_frequency_K": 413, "widest_gap_cm-1": 0, "zero_point_energy_meV_per_atom": 40.0, "vibrational_free_energy_meV_per_atom": {"50 K": 40, "100 K": 37, "200 K": 21, "298 K": -5, "600 K": -125, "1000 K": -342}, "vibrational_entropy_J_per_K_mol_atoms": {"50 K": 2.5, "100 K": 9.1, "200 K": 20.8, "298 K": 29.3, "600 K": 45.7, "1000 K": 58.2}, "isochoric_heat_capacity_J_per_K_mol_atoms": {"50 K": 5.8, "100 K": 13.3, "200 K": 20.0, "298 K": 22.4, "600 K": 24.2, "1000 K": 24.7}, "isochoric_specific_heat_at_298_K_J_per_g_K": 0.288, "mean_on_site_force_constant_N_per_m": {"La": 176, "O": 113, "Se": 91}, "rms_displacement_along_one_axis_at_298_K_Å": {"La": 0.07, "O": 0.087, "Se": 0.082}, "rms_displacement_along_one_axis_at_0_K_Å": {"La": 0.032, "O": 0.059, "Se": 0.041}, "rms_displacement_by_axis_at_298_K_Å": {"La": {"c": 0.069, "perpendicular to c": 0.071}, "O": {"c": 0.083, "perpendicular to c": 0.089}, "Se": {"c": 0.076, "perpendicular to c": 0.084}}}, "ground_state": {"method": "r²SCAN", "program": "dft", "energy_above_hull_meV_per_atom": 0, "magnetic_order": "none"}, "notes_on_the_results": {"notes": ["The zone's boundary is listed only where a wave doubles the cell. The softest mode there has 92% of its kinetic energy on La, and moves the atoms mostly perpendicular to c. La moves furthest.", "The spectrum has no gap wider than 6 cm⁻¹."]}, "run_times": {"this_property": ["r²SCAN single point, 22 runs: from 10 s (5 atoms, 192 k-points) to 43 s (10 atoms, 96 k-points) on 4 vCPUs (AMD EPYC), summing to 12 min.", "r²SCAN single point, 44 runs (20 atoms, 48 k-points): 16 to 25 s each on 16 vCPUs (AMD EPYC), summing to 15 min.", "r²SCAN DFPT permittivity and Born charges with their ground state (5 atoms, 196 k-points, further k-points of its own for the field's response): 9 s on 4 vCPUs (Intel Xeon 6975P-C).", "phonopy, phonon spectrum and thermal properties from given force constants (5 atoms): 2 s on 4 vCPUs (Intel Xeon).", "phonopy, phonon density of states from given force constants (5 atoms): 2 s on 4 vCPUs (Intel Xeon).", "phonopy, phonon dispersion from given force constants (5 atoms): 1 s on 4 vCPUs (Intel Xeon).", "Together these used 4.8 vCPU-hours."]}}